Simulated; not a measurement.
{"formula": "Tl4HgI6", "space_group": "P4/mnc", "property": "phonon spectrum", "method": {"name": "harmonic phonons by finite displacements in r²SCAN+rVV10", "program": "The DFT code for the forces and phonopy 4.13 for the interpolation, with our own scripts for the force constants and sums", "known_error": "In our tests of r²SCAN on insulators without moments, the highest optical frequency at Γ, without any longitudinal shift, was typically 1.3% from the measured one (91 crystals) and the entropy at 298 K 1.2% (62), with nine in ten within about 6 and 4%, but one soft polar mode was 30% too low."}, "notes": ["The force constants are from frozen waves at 6 distinct wavevectors, on a superlattice that is at least 18 Å across.", "The LO–TO splitting is from Born charges and ε∞ found by perturbation theory with r²SCAN.", "The optical frequencies at Γ are without the shift of the longitudinal modes.", "The sums over the modes are given whether or not the crystal survives to each temperature, and leave out anharmonicity and thermal expansion.", "An instability between the calculated wavevectors could be missed, as could a weak one to a uniform strain.", "The Debye temperature is that of a Debye spectrum with the same mean frequency, and can lie far from the usual one, which rests on the sound waves.", "The dispersion's lines are in the reciprocal axes of the conventional cell, and run from Γ up to the wave that doubles the primitive cell. A point with * is interpolated, which is least sure for the lowest branches, and can make a real mode imaginary. At ζ = 0 the longitudinal modes have their shift for that direction.", "The vibrations are calculated without spin–orbit coupling, which can shift them with such heavy atoms.", "The remaining notes are on the crystal's structure and ground state.", "Without spin–orbit coupling, the gap in r²SCAN+rVV10 of a halide of Tl or Pb is typically about 10% too narrow."], "caution": "Some of these results are doubtful; see the notes after them.", "values": {"has_imaginary_modes": null, "highest_frequency_cm-1": 178, "optical_frequencies_at_gamma_cm-1": [9, 9, 16, 16, 21, 21, 29, 29, 29, 30, 32, 34, 34, 34, 34, 35, 36, 36, 36, 37, 37, 43, 43, 44, 44, 47, 47, 50, 50, 50, 54, 54, 55, 57, 57, 58, 58, 60, 60, 60, 62, 63, 63, 63, 64, 65, 65, 65, 65, 68, 71, 71, 74, 74, 75, 79, 82, 82, 84, 122, 122, 174, 174], "highest_longitudinal_frequency_at_gamma_cm-1": 177, "frequencies_at_zone_boundary_cm-1": {"M": [7, 7, 21, 21, 21, 21, 22, 22, 24, 24, 25, 25, 31, 31, 33, 33, 33, 33, 33, 33, 37, 37, 40, 40, 41, 41, 43, 43, 48, 48, 52, 52, 53, 53, 53, 53, 58, 58, 59, 59, 61, 61, 62, 62, 62, 62, 63, 63, 66, 66, 67, 67, 70, 70, 77, 77, 77, 77, 79, 79, 87, 87, 122, 122, 174, 174], "R": [10, 10, 14, 14, 23, 23, 24, 24, 25, 25, 26, 26, 29, 29, 30, 30, 34, 34, 34, 34, 39, 39, 42, 42, 44, 44, 46, 46, 49, 49, 51, 51, 53, 53, 54, 54, 54, 54, 58, 58, 59, 59, 61, 61, 64, 64, 64, 64, 68, 68, 69, 69, 72, 72, 75, 75, 77, 77, 78, 78, 81, 81, 118, 118, 177, 177], "Z": [11, 11, 11, 11, 20, 20, 20, 20, 29, 29, 29, 29, 30, 30, 33, 33, 35, 35, 35, 35, 39, 39, 42, 42, 42, 42, 44, 44, 48, 48, 48, 48, 48, 48, 55, 55, 55, 55, 60, 60, 60, 60, 61, 61, 62, 62, 66, 66, 70, 70, 70, 70, 70, 70, 74, 74, 77, 77, 77, 77, 84, 84, 118, 118, 178, 178], "A": [12, 12, 12, 12, 25, 25, 25, 25, 26, 26, 26, 26, 30, 30, 31, 31, 32, 32, 32, 32, 36, 36, 45, 45, 45, 45, 46, 46, 48, 48, 54, 54, 54, 54, 57, 57, 57, 57, 57, 57, 58, 58, 61, 61, 62, 62, 65, 65, 66, 66, 66, 66, 70, 70, 73, 73, 73, 73, 82, 82, 82, 82, 118, 118, 177, 177], "X": [15, 15, 16, 16, 19, 19, 24, 24, 25, 25, 28, 28, 30, 30, 32, 32, 33, 33, 35, 35, 35, 35, 38, 38, 40, 40, 44, 44, 46, 46, 52, 52, 54, 54, 55, 55, 58, 58, 59, 59, 59, 59, 62, 62, 64, 64, 64, 64, 69, 69, 69, 69, 70, 70, 75, 75, 78, 78, 80, 80, 84, 84, 122, 122, 174, 174]}, "dispersion_cm-1": {"(ζ, 0, 0)": {"ζ = 0": [0, 0, 0, 9, 12, 16, 21, 21, 21, 29, 29, 29, 30, 32, 34, 34, 34, 35, 35, 36, 37, 37, 37, 37, 43, 44, 44, 46, 47, 49, 50, 50, 54, 54, 55, 57, 57, 58, 58, 60, 60, 60, 63, 63, 63, 63, 64, 64, 65, 65, 65, 68, 70, 71, 74, 74, 75, 79, 82, 82, 84, 88, 122, 122, 174, 174], "ζ = 1/4*": [10, 11, 12, 14, 17, 18, 19, 22, 22, 27, 29, 29, 30, 31, 32, 32, 32, 33, 34, 36, 36, 36, 38, 40, 42, 43, 43, 45, 48, 48, 50, 52, 54, 54, 55, 55, 57, 58, 59, 59, 59, 60, 62, 62, 63, 63, 65, 65, 65, 66, 68, 68, 72, 73, 74, 74, 75, 79, 80, 81, 83, 87, 122, 122, 174, 174], "ζ = 1/2": [15, 15, 16, 16, 19, 19, 24, 24, 25, 25, 28, 28, 30, 30, 32, 32, 33, 33, 35, 35, 35, 35, 38, 38, 40, 40, 44, 44, 46, 46, 52, 52, 54, 54, 55, 55, 58, 58, 59, 59, 59, 59, 62, 62, 64, 64, 64, 64, 69, 69, 69, 69, 70, 70, 75, 75, 78, 78, 80, 80, 84, 84, 122, 122, 174, 174]}, "(ζ, ζ, 0)": {"ζ = 0": [0, 0, 0, 9, 12, 16, 21, 21, 21, 29, 29, 29, 30, 32, 34, 34, 34, 35, 35, 36, 37, 37, 37, 37, 43, 44, 44, 46, 47, 49, 50, 50, 54, 54, 55, 57, 57, 58, 58, 60, 60, 60, 63, 63, 63, 63, 64, 64, 65, 65, 65, 68, 70, 71, 74, 74, 75, 79, 82, 82, 84, 88, 122, 122, 174, 174], "ζ = 1/4*": [9, 13, 15, 15, 16, 21, 22, 23, 25, 26, 28, 30, 30, 30, 30, 32, 33, 33, 34, 34, 36, 36, 39, 40, 41, 41, 45, 45, 46, 49, 50, 53, 53, 53, 56, 56, 56, 57, 58, 60, 60, 61, 61, 62, 63, 63, 64, 64, 65, 67, 67, 70, 71, 72, 74, 75, 77, 79, 80, 80, 84, 87, 122, 122, 174, 174], "ζ = 1/2": [7, 7, 21, 21, 21, 21, 22, 22, 24, 24, 25, 25, 31, 31, 33, 33, 33, 33, 33, 33, 37, 37, 40, 40, 41, 41, 43, 43, 48, 48, 52, 52, 53, 53, 53, 53, 58, 58, 59, 59, 61, 61, 62, 62, 62, 62, 63, 63, 66, 66, 67, 67, 70, 70, 77, 77, 77, 77, 79, 79, 87, 87, 122, 122, 174, 174]}, "(0, 0, ζ)": {"ζ = 0": [0, 0, 0, 9, 9, 16, 16, 21, 21, 29, 29, 29, 30, 34, 34, 34, 35, 35, 35, 36, 36, 37, 37, 37, 43, 43, 44, 45, 47, 47, 50, 50, 50, 54, 54, 55, 57, 58, 58, 60, 60, 60, 63, 63, 63, 63, 64, 65, 65, 65, 65, 68, 71, 71, 74, 74, 75, 79, 82, 82, 84, 85, 122, 122, 174, 177], "ζ = 1/4*": [9, 9, 11, 11, 15, 15, 18, 22, 22, 29, 29, 29, 30, 31, 31, 34, 34, 34, 36, 37, 39, 39, 39, 39, 43, 45, 45, 46, 46, 46, 49, 49, 49, 53, 54, 54, 56, 58, 58, 59, 59, 61, 62, 62, 62, 64, 66, 66, 67, 67, 68, 68, 71, 71, 72, 74, 74, 80, 80, 81, 81, 85, 120, 121, 176, 177], "ζ = 1/2": [11, 11, 11, 11, 20, 20, 20, 20, 29, 29, 29, 29, 30, 30, 33, 33, 35, 35, 35, 35, 39, 39, 42, 42, 42, 42, 44, 44, 48, 48, 48, 48, 48, 48, 55, 55, 55, 55, 60, 60, 60, 60, 61, 61, 62, 62, 66, 66, 70, 70, 70, 70, 70, 70, 74, 74, 77, 77, 77, 77, 84, 84, 118, 118, 178, 178]}}, "density_of_states": {"bin_width_cm-1": 10, "percent_of_modes": [1, 7, 13, 14, 11, 16, 17, 11, 4, 0, 0, 2, 1, 0, 0, 0, 0, 3]}, "mean_frequency_cm-1": 55, "mean_frequency_by_element_cm-1": {"Tl": 37, "Hg": 51, "I": 67}, "debye_temperature_of_the_mean_frequency_K": 105, "widest_gap_cm-1": 52, "branch_groups": [{"branches": 62, "range_cm-1": [0, 88], "kinetic_energy_percent": {"I": 53, "Tl": 39}}, {"branches": 2, "range_cm-1": [118, 122], "kinetic_energy_percent": {"I": 100}}, {"branches": 2, "range_cm-1": [174, 178], "kinetic_energy_percent": {"Hg": 51, "I": 49}}], "zero_point_energy_meV_per_atom": 10.2, "vibrational_free_energy_meV_per_atom": {"50 K": 6, "100 K": -9, "200 K": -56, "298 K": -114, "600 K": -339, "1000 K": -697}, "vibrational_entropy_J_per_K_mol_atoms": {"50 K": 20.4, "100 K": 35.6, "200 K": 52.3, "298 K": 62.1, "600 K": 79.5, "1000 K": 92.2}, "isochoric_heat_capacity_J_per_K_mol_atoms": {"50 K": 20.1, "100 K": 23.4, "200 K": 24.5, "298 K": 24.8, "600 K": 24.9, "1000 K": 24.9}, "isochoric_specific_heat_at_298_K_J_per_g_K": 0.153, "mean_on_site_force_constant_N_per_m": {"Tl": 20, "Hg": 71, "I": 39}, "rms_displacement_along_one_axis_at_298_K_Å": null, "rms_displacement_along_one_axis_at_0_K_Å": null, "rms_displacement_by_axis_at_298_K_Å": null}, "structure": {"cell": {"a": 9.321, "c": 9.296}, "sites": [["Tl", "8g", 0.1458, 0.6458, 0.25], ["Hg", "2a", 0, 0, 0], ["I", "4e", 0, 0, 0.2917], ["I", "8h", 0.1444, 0.327, 0]], "relaxed_in": "r²SCAN+rVV10", "starting_structure": "a measured one from the Crystallography Open Database"}, "ground_state": {"method": "r²SCAN+rVV10", "program": "dft", "energy_above_hull_meV_per_atom": 0, "magnetic_order": "none"}, "notes_on_the_results": {"notes": ["The zone's boundary is listed only where a wave doubles the cell. The softest mode there has 69% of its kinetic energy on Hg and 27% on Tl. Hg moves furthest.", "A mode at Γ or on the zone's boundary is too soft, beside the calculation's noise, to be sure of its frequency or that it's real, so the displacements are unsettled and may be far off, and the sums at 50 to 200 K are less sure than the rest.", "The remaining notes are on the crystal's structure and ground state.", "The crystal's relaxation began in space group P4nc with 22 atoms in the primitive cell, and ended within 0.03 Å of the higher symmetry of space group P4/mnc."]}, "run_times": {"this_property": ["r²SCAN+rVV10 single point (22 atoms, 32 k-points): 55 s on 4 vCPUs (Intel Xeon).", "r²SCAN+rVV10 single point, 47 runs: from 13 s (22 atoms, 32 k-points) to 2.4 min (44 atoms, 16 k-points) on 16 vCPUs, summing to 54 min.", "r²SCAN DFPT permittivity and Born charges with their ground state (22 atoms, 36 k-points, further k-points of its own for the field's response): 94 s on 16 vCPUs (AMD EPYC).", "phonopy, phonon spectrum and thermal properties from given force constants (22 atoms): 3 s on 4 vCPUs (AMD EPYC).", "phonopy, phonon density of states from given force constants (22 atoms): 2 s on 4 vCPUs (AMD EPYC).", "phonopy, phonon dispersion from given force constants (22 atoms): 2 s on 4 vCPUs (AMD EPYC).", "Together these used 15 vCPU-hours."]}}